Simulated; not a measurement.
{"formula": "YMnIr", "space_group": "Imma", "property": "Mössbauer parameters", "of": {"nucleus": "193Ir"}, "method": {"name": "r²SCAN", "program": "dft", "known_error": "These runs use the DFT code's usual PAW data, as the ground state did."}, "notes": ["The hyperfine field rests on the calculated magnetic order, leaves out its orbital and dipolar parts, which can be as large, and isn't given as a value. It has hardly been tested at this nucleus, and may be several times off.", "Spin–orbit coupling is left out, which can move the gradients at and beside Ir. In our tests it moved some heavy elements' by next to nothing, and Bi's in Bi₂Se₃ by over half.", "The gradients are those of the magnetic state, whose order, uneven filling of the orbitals or slight distortion can give a site a gradient or an asymmetry that the structure's symmetry forbids.", "The remaining notes are on the crystal's structure and ground state.", "r²SCAN can give a metal moments that are too large, or that the real one lacks, and can choose the wrong order.", "r²SCAN's large moments on Mn made several metals' volumes over 5% too large in our tests."], "structure": {"cell": {"a": 5.133, "b": 5.625, "c": 7.461}, "sites": [["Y", "4e", 0, 0.25, 0.6268], ["Mn", "4c", 0.25, 0.25, 0.25], ["Ir", "4a", 0, 0, 0]], "relaxed_in": "r²SCAN", "starting_structure": "a calculated one, made by putting other elements into a structure from the Materials Project or the Crystallography Open Database and relaxing it with the learned potential PET-OMat"}, "values": {"sites": {"Ir": {"isomer_shift_mm_per_s": 1.16, "quadrupole_splitting_mm_per_s": -3.6, "Vzz_1e21_V_per_m2": -23.2, "asymmetry": 0.19, "Vzz_axis": "towards a neighbouring Ir", "contact_hyperfine_field_T": null}}}, "ground_state": {"method": "r²SCAN", "program": "dft", "energy_above_hull_meV_per_atom": 0, "magnetic_order": "antiferromagnetic"}, "notes_on_the_results": {"notes": ["The parameters are for atoms at rest. Velocities are for the γ ray of 73 keV. The splitting has the sign of eQVzz, for the ground level's tabulated quadrupole moment Q of +751 mb (Stone, IAEA, INDC(NDS)-0833, 2021).", "At Ir the calculation gives a contact hyperfine field of zero.", "By Löwdin's projections in the DFT code, Ir's d orbitals hold 8.12 electrons, and dxy + dx²−y² − (dxz + dyz)/2 − dz² is +0.11, with z along the axis of Vzz. These counts move charge from anions to cations, so they compare only between sites with like neighbours, and to about 0.03 electron. A positive imbalance makes Vzz more positive, but uneven p orbitals, which aren't counted, often outweigh it.", "The isomer shift is against Ir metal, from the density at the nucleus by a straight line that is fitted to the measured shifts of 7 sites. So few sites make the known error itself unsure, and five of them are complex ions, which we calculated in salts of our own choice."]}, "run_times": {"this_property": ["r²SCAN single point with electric field gradients (6 atoms, 3,888 k-points, spin-polarised): 59 s on 16 vCPUs (Intel Xeon).", "r²SCAN single point with electric field gradients on a coarser k-mesh as a check (6 atoms, 1,728 k-points, spin-polarised): 1.8 min on 4 vCPUs (Intel Xeon).", "r²SCAN single point (6 atoms, 800 k-points, spin-polarised): 31 s on 16 vCPUs (AMD EPYC).", "Together these used 31 vCPU-minutes."]}}